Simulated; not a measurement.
{"formula": "Li2O", "space_group": "Fm-3m", "property": "the bulk modulus, at the volume where the RPA's energy is least", "method": {"name": "the RPA on the bulk modulus, starting from the crystal as relaxed in r²SCAN", "program": "VASP 6.6.1; our DFT code", "by_quantity": ["bulk modulus: RPA"], "in_general": "Exact exchange plus correlation in the random-phase approximation (RPA), on r²SCAN's orbitals, at five volumes, without vibrations. The ground state's own method gives the curve's shape. Against measurements listed by Goldzak et al. (2022) and Levämäki et al. (2014), it missed on average by 2% for seven simple insulators, 4% for ten nonmagnetic transition metals and 7% for five soft metals. r²SCAN missed by 3, 8 and 6%. VASP gives the exchange and correlation energies, or our DFT code for a soft metal, and in a check the other repeats them. Our own scripts choose the cells, combine and extrapolate the runs, and fit the curve.", "caveats": ["The error is judged from the energies' scatter and their changes with the settings, and from the error of the volume, on which a modulus depends steeply. It leaves out the RPA's own error."]}, "notes": ["VASP calculated the energy by the RPA, with exact exchange, on r²SCAN's orbitals, at 6.52, 7.21, 7.97, 8.81 and 9.73 Å³ per atom.", "The error is judged from the energies' scatter and their changes with the settings, and from the error of the volume, on which a modulus depends steeply. It leaves out the RPA's own error. The calculations went as far as 125 k-points."], "structure": {"cell": {"a": 4.573}, "sites": [["Li", "8c", 0.25, 0.25, 0.25], ["O", "4a", 0, 0, 0]], "relaxed_in": "r²SCAN", "starting_structure": "a measured one from the Crystallography Open Database"}, "values": {"bulk_modulus_by_the_RPA_in_GPa": 87}, "notes_on_the_results": {"notes": ["Bulk modulus by the RPA: 87 ± 5 GPa, at zero pressure and without vibrations. That is at 7.98 Å³ per atom, where its energy is least.", "From the same cells r²SCAN gives 87 GPa, at its own 7.97 Å³ per atom.", "At those volumes the RPA's energy lies 101, 20, 0, 22 and 73 meV per atom above the lowest of them, and r²SCAN's figures are 99, 23, 0, 20 and 76.", "r²SCAN's curve is scaled and tilted to fit the RPA's energies, which scatter about it by 3.4 meV per atom. The symmetry is kept, so nothing here tests whether the crystal is stable."], "on_the_method": {"uncertainty_of_the_calculation": {"bulk modulus": "4.5 GPa"}}}, "run_times": {"this_calculation": ["Our DFT code, r²SCAN relaxation in a fixed cell, 5 runs (3 atoms, 12×12×12 k-mesh, 1 step): 1 to 2 s each on 4 vCPUs, summing to 8 s."]}}